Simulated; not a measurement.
{"formula": "LaGaI", "space_group": "P-3m1", "property": "relaxed structure and formation energy", "method": {"name": "r²SCAN+rVV10", "program": "dft", "known_error": "On layered crystals in our tests, it missed measured formation enthalpies by 0.08 eV per atom and volumes by 1.9% on average. Its competing phases and elements may have used any of our builds. Put on one zero, their energies agreed within 0.13 meV per atom in nine of ten, but about one magnetic run in fifty ended in another state."}, "notes": ["A learned potential took the relaxation's first steps, and DFT finished it. No distortion of lower symmetry was looked for, except any that an order of spins or orbitals brings, so the crystal may be unstable against one.", "The values with spin–orbit coupling rest on a further run, with no atom moved. All the others leave it out.", "The hull is built from a list of measured and predicted phases of these elements, in the same method. Most of those were relaxed by a learned potential and then loosely by DFT, which in a few left the potential's cell as it was.", "Our list of phases has no other structure of this formula, so none was compared."], "caution": "Some of these results are doubtful; see the notes after them.", "structure": {"cell": {"a": 4.332, "c": 11.907}, "sites": [["La", "2c", 0, 0, 0.1802], ["Ga", "2d", "1/3", "2/3", 0.0273], ["I", "2d", "1/3", "2/3", 0.6418]], "relaxed_in": "r²SCAN+rVV10", "before_relaxation": {"source": "a calculated one from the Alexandria database", "space_group": "P-3m1", "cell": {"a": 4.383, "c": 12.503}, "sites": [["La", "2c", 0, 0, 0.1717], ["Ga", "2d", "1/3", "2/3", 0.0265], ["I", "2d", "1/3", "2/3", 0.6603]]}}, "values": {"formation_energy_eV_per_atom": -1.308, "energy_above_hull_meV_per_atom": 0, "cohesive_energy_eV_per_atom": 4.21, "band_gap_eV": 0.0, "states_at_fermi_level_per_eV_per_atom": 0.14, "unenhanced_sommerfeld_coefficient_mJ_per_K2_per_mol_of_atoms": 0.33, "density_g_per_cm3": 5.76, "volume_Å3_per_atom": 32.25, "magnetic_order": "none", "formation_energy_with_spin_orbit_eV_per_atom": -1.301, "band_gap_with_spin_orbit_eV": 0.0, "states_at_fermi_level_with_spin_orbit_per_eV_per_atom": 0.14, "dimensions_of_bonding": 2, "is_polar": false, "nearest_neighbours_Å": {"Ga–Ga": 2.58, "La–Ga": 3.09, "La–I": 3.28}, "neighbours": {"La": "6 Ga (3 at 3.09 and 3 at 3.52 Å) and 3 I at 3.28 Å", "Ga": "3 Ga at 2.58 Å and 6 La (3 at 3.09 and 3 at 3.52 Å)", "I": "3 La at 3.28 Å [ILa₃ trigonal pyramid]"}, "lowest_mixture_of_other_formulas": [{"formula": "La2Ga2I", "space_group": "P6_3/mmc", "share_of_atoms": 0.417, "formation_energy_eV_per_atom": -1.108, "structure_is_by_analogy": true}, {"formula": "LaI3", "space_group": "Cmcm", "share_of_atoms": 0.333, "formation_energy_eV_per_atom": -1.773, "structure_is_from": "the Materials Project"}, {"formula": "LaGa2", "space_group": "P6/mmm", "share_of_atoms": 0.25, "formation_energy_eV_per_atom": -0.825, "structure_is_from": "the Materials Project"}], "energy_above_that_mixture_meV_per_atom": -49}, "notes_on_the_results": {"notes": ["The states at the Fermi level are averaged over about 0.1 eV. Its bands overlap so little that this average may be what gives it most of them, so they and the Sommerfeld coefficient are only rough.", "Through its 3 I, La shares corners with 6 La (La–I–La 83°). That count leaves out Ga.", "The strongest bonds, judged by their lengths, form layers, and the shortest contact between those is I–I at 4.20 Å.", "The formation energy is relative to double hcp La, α-Ga and solid I₂.", "No lower state came from starting with parallel spins.", "It has no gap, as the valence and conduction bands overlap, by at least 0.05 eV.", "With spin–orbit coupling it has no gap, as the valence and conduction bands overlap by at least 0.06 eV. Without it there is none, as they overlap by at least 0.05 eV. The two overlaps come from different k-points, so a change in them needn't all be the coupling's.", "Its bands, in r²SCAN+rVV10, touch or overlap only slightly, and that functional can close a real gap."]}, "run_times": {"relaxation_and_ground_state": ["The learned potential PET-MAD, first guess at the structure, which DFT may not use (6 atoms): 17 s on 4 vCPUs (AMD EPYC).", "r²SCAN+rVV10 single point, 4 runs (6 atoms): from 9 s (192 k-points, light settings) to 21 s (54 k-points, spin-polarised) on 4 vCPUs (Intel Xeon), summing to 57 s.", "r²SCAN+rVV10 relaxation, 2 runs (6 atoms): 12 s (225 k-points, 7 steps) and 13 s (576 k-points, 5 steps) on 16 vCPUs (Intel Xeon).", "r²SCAN+rVV10 single point with band energies, 2 runs (6 atoms, 243 k-points): 7 s (bands at 139 k-points) and 9 s (bands at 450 k-points) on 16 vCPUs (Intel Xeon).", "r²SCAN+rVV10 single point with band energies (6 atoms, 243 k-points, bands at 8 k-points): 9 s on 4 vCPUs (Intel Xeon).", "r²SCAN+rVV10 single point with density of states (6 atoms, 144 k-points, 1,152-point k-mesh for the density of states): 15 s on 16 vCPUs (Intel Xeon).", "r²SCAN+rVV10+SOC single point with density of states (6 atoms, 144 k-points, 1,152-point k-mesh for the density of states): 84 s on 16 vCPUs (Intel Xeon).", "r²SCAN+rVV10+SOC single point with band energies (6 atoms, 144 k-points, bands at 9 k-points): 11 s on 16 vCPUs (Intel Xeon).", "Together these used 46 vCPU-minutes."]}}